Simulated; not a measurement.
{"material": "GaN with Be on 12.5% of the cation sites and Ti on 12.5% of the cation sites, stress-free", "series": ["GaN with 6 X on cation sites and 6 Ti on cation sites, in a cell of 48 formula units, stress-free: the element X changes", "GaN with n Be on cation sites and n Ti on cation sites, in a cell of 48 formula units, stress-free: the number n changes", "GaN with 6 Be on cation sites and 6 X on cation sites, in a cell of 48 formula units, stress-free: the element X changes"], "method": "Plane-wave PAW DFT in our DFT code, with static nuclei, in a neutral periodic cell of 48 formula units, Ga36Be6Ti6N48. Structures were searched with the learned potential PET-MAD, which also proposed the steps, and relaxed on r²SCAN+rVV10's forces at the k-point (¼, ¼, ¼). Values in r²SCAN, PBEsol and LDA are each relaxed again in that functional, on its own lattice, and HSE06's are single points on the r²SCAN+rVV10 structures. Energies, gaps and charges are taken on four k-points that include Γ, after a search for lower electronic states, which also tries spin in the main method, and in the others if the gap is narrow. A gap is between the last filled and the first empty level there, a defect's included. The smooth cutoff is centred at 570 eV, or 510 eV in HSE06. The cell's size and c/a are free, and it keeps its hexagonal shape. The cations are in one fixed quasi-random arrangement. Coordinations are Hoppe's effective ones, with their weighted bond lengths. The dopants' and vacancies' sites aren't searched again in the reversed state, so it can differ in energy. Uniform reversal is a climbing elastic band on which the columns of atoms along c are held in step. The atoms are otherwise free. A barrier is its top over the starting state. That top wasn't tested for a second unstable direction, so a lower way may lie beside it. The polarisation is half the charge that a reversal moves along c, by Berry phases. Those phases, and the images' and the reversed state's energies, are at (¼, ¼, ¼). The steepest slope is the field along c at which the band's own path would run downhill throughout. Nothing is relaxed in a field, so it only estimates the intrinsic coercive field. Real films switch by nuclei and moving walls, at lower fields. The free path holds no atoms, and its barrier depends on the cell's size. It was searched with PET-MAD, on which its way between the saddles rests. The other methods have only the saddle that is highest in the main one.", "known_errors": ["The checks against measurements give mean differences, for r²SCAN+rVV10 unless another method is named. Our marks were set beforehand. A value's is in brackets, and changes between compositions or stresses have to be within 50% of their size, with 80% going the right way.", "The polarisation, against the remanent one of AlScN, AlBN, AlYN, AlGdN, GaScN and ZnMgO films: 7% off on 15 values (mark 10%); the changes are 37% off; 6 of 6 go the right way. This met our marks.", "The steepest slope of a uniform reversal's energy against its polarisation, in stress-free cells, against alloy films' coercive fields: 4.0 times as large on 9 values (mark 50%). This missed our marks. In clamped AlScN it's 6 times. Films switch by nuclei and moving walls.", "That slope's relative changes, against those of coercive fields: the changes are 39% off; 12 of 14 go the right way. This met our marks.", "Barriers have no measured values. Other dopants weren't checked, nor the effects of vacancies.", "VASP's r²SCAN+rVV10 differs by 1% on 6 barriers (of 228 meV per formula unit on average).", "In undoped crystals, on 24 barriers (of 409 meV per formula unit on average), the differences from the RPA are 3% for r²SCAN+rVV10, 4% for r²SCAN, 8% for PBEsol, 4% for LDA and 2% for HSE06.", "The free path is searched twice, the second time harder, and the lower sound one is kept. ", "Our DFT code warns that the Berry phases' mesh is coarse, but 2×2×4 k-points changed 7 polarisations by 0.2% at most.", "Another quasi-random arrangement of the dopants changed 12 uniform barriers by 4% on average, and 19 meV per formula unit at most."], "starting_state": {"r²SCAN+rVV10": {"a_A": 3.154, "c_A": 5.087, "c_over_a": 1.613, "mean_u": 0.3794, "least_and_most_buckling_of_a_column_A": [0.57, 0.78], "volume_per_cation_site_A3": 21.92, "by_element": {"Ga": {"coordination": 4.0, "bond_A": 1.941, "bader_charge_e": 1.66}, "Ti": {"coordination": 3.9, "bond_A": 1.919, "bader_charge_e": 2.04}, "Be": {"coordination": 3.9, "bond_A": 1.811, "bader_charge_e": 1.73}, "N": {"coordination": 3.9, "bond_A": 1.92, "bader_charge_e": -1.72}}}, "gap_eV": {"r²SCAN+rVV10": 1.87, "HSE06": 2.71}}, "uniform_reversal": {"by the layered hexagonal structure": {"motion": "Each buckled layer flattens, and buckles the other way.", "barrier_meV_per_formula_unit": {"r²SCAN+rVV10": 338.3, "r²SCAN": 343.0, "PBEsol": 317.5, "LDA": 328.1, "HSE06": 339.3}, "polarisation_uC_per_cm2": {"r²SCAN+rVV10": 134.0, "r²SCAN": 133.6, "PBEsol": 133.9, "LDA": 136.4}, "steepest_slope_as_a_field_there_and_back_MV_per_cm": {"r²SCAN+rVV10": [27.1, 27.6], "r²SCAN": [27.0, 27.1], "PBEsol": [25.4, 26.0], "LDA": [26.9, 27.3]}, "reversed_state's_energy_meV_per_formula_unit": {"r²SCAN+rVV10": 1.1, "r²SCAN": 0.9, "PBEsol": 1.1, "LDA": 1.3}, "r²SCAN+rVV10": {"anions'_mean_travel_against_the_cations_A": 1.229, "effective_charge_of_an_anion_over_that_travel_e": -2.98, "images": {"charge_switched_uC_per_cm2": [0.0, 7.4, 20.2, 40.7, 68.0, 99.9, 134.4, 168.3, 199.7, 227.0, 248.0, 260.9, 268.1], "energy_meV_per_formula_unit": [0.0, 16.7, 62.9, 137.5, 230.0, 308.0, 338.4, 309.4, 234.2, 142.3, 65.7, 18.1, 1.1], "largest_force_left_eV_per_A": 0.05}}, "top": {"r²SCAN+rVV10": {"a_A": 3.263, "c_A": 4.674, "c_over_a": 1.432, "mean_u": 0.5005, "least_and_most_buckling_of_a_column_A": [-0.02, 0.02], "volume_per_cation_site_A3": 21.54, "by_element": {"Ga": {"coordination": 3.6, "bond_A": 1.937, "bader_charge_e": 1.7}, "Ti": {"coordination": 3.9, "bond_A": 1.94, "bader_charge_e": 2.06}, "Be": {"coordination": 3.1, "bond_A": 1.766, "bader_charge_e": 1.74}, "N": {"coordination": 3.5, "bond_A": 1.909, "bader_charge_e": -1.75}}}, "gap_eV": {"r²SCAN+rVV10": 1.53, "HSE06": 2.44}}}}, "lowest_free_path_found": {"search": "PET-MAD relaxed 10 paths, towards 1 reversed state. The one that was kept, by its r²SCAN+rVV10 top, began as the route by the layered hexagonal structure, taken by single columns. It has 18 high summits in PET-MAD, of which r²SCAN+rVV10 refined 2.", "barrier_meV_per_formula_unit": {"r²SCAN+rVV10": 92.0, "r²SCAN": 86.5, "PBEsol": 86.4, "LDA": 92.4, "HSE06": 83.2}, "r²SCAN+rVV10": {"barrier_eV_per_cell": 4.42, "barrier_over_the_lowest_uniform_one": 0.27, "columns_at_the_top": {"under a fifth of the way": 18, "on their way": 1, "over four fifths of the way": 5}}, "top": {"r²SCAN+rVV10": {"a_A": 3.166, "c_A": 5.163, "c_over_a": 1.631, "mean_u": 0.4376, "least_and_most_buckling_of_a_column_A": [-0.82, 0.68], "volume_per_cation_site_A3": 22.41, "by_element": {"Ga": {"coordination": 3.9, "bond_A": 1.936, "bader_charge_e": 1.66}, "Ti": {"coordination": 3.9, "bond_A": 1.918, "bader_charge_e": 2.04}, "Be": {"coordination": 3.9, "bond_A": 1.801, "bader_charge_e": 1.73}, "N": {"coordination": 3.9, "bond_A": 1.916, "bader_charge_e": -1.72}}}, "gap_eV": {"r²SCAN+rVV10": 1.91, "HSE06": 2.76}}}, "changes": {"from": "GaN, stress-free", "the barrier to uniform reversal by the layered hexagonal structure, in meV per formula unit": {"r²SCAN+rVV10": -151.9, "r²SCAN": -152.4, "PBEsol": -150.6, "LDA": -158.9, "HSE06": -150.4, "methods_agree_on_the_sign": "yes"}, "the barrier on the lowest free path found, in meV per formula unit": {"r²SCAN+rVV10": -34.2, "r²SCAN": -33.5, "PBEsol": -32.1, "LDA": -34.2, "HSE06": -33.2, "methods_agree_on_the_sign": "yes"}, "the polarisation that reverses by the layered hexagonal structure, in μC/cm²": {"r²SCAN+rVV10": -0.2, "r²SCAN": 0.1, "PBEsol": 0.2, "LDA": -0.2, "methods_agree_on_the_sign": "too close to tell"}}, "r²SCAN+rVV10_structure_at_the_top_by_the_layered_hexagonal_structure": {"cell_A": [[9.788, 0.0, 0.0], [0.0, 11.302, 0.0], [0.0, 0.0, 9.347]], "fractional_positions": {"Ga": "0.9997 0.9969 0.9660; 0.1745 0.2443 0.9587; 0.0037 0.1650 0.2166; 0.1694 0.4128 0.2133; 0.0029 0.9967 0.4741; 0.1733 0.2405 0.4812; 0.0064 0.1646 0.7231; 0.1751 0.4132 0.7248; 0.9989 0.4993 0.9615; 0.0008 0.6684 0.2214; 0.1725 0.9212 0.2257; 0.0019 0.4989 0.4774; 0.1720 0.7565 0.4815; 0.0051 0.6682 0.7187; 0.1801 0.9231 0.7152; 0.3347 0.1604 0.2263; 0.4962 0.4121 0.2132; 0.4930 0.2449 0.4807; 0.3377 0.5052 0.9504; 0.5007 0.7602 0.9525; 0.4976 0.9247 0.2015; 0.4942 0.7618 0.4885; 0.4930 0.9271 0.7346; 0.8291 0.2420 0.9599; 0.6640 0.1627 0.2198; 0.6577 0.9978 0.4716; 0.8327 0.2475 0.4802; 0.6566 0.1666 0.7187; 0.8292 0.4156 0.7210; 0.6617 0.4989 0.9557; 0.8275 0.7545 0.9617; 0.8309 0.9207 0.2143; 0.6614 0.4972 0.4844; 0.8324 0.7512 0.4787; 0.6572 0.6639 0.7190; 0.8282 0.9201 0.7251", "Ti": "0.1704 0.7558 0.9575; 0.4956 0.2407 0.9569; 0.3339 0.6674 0.2204; 0.3356 0.5005 0.4905; 0.8332 0.4138 0.2184; 0.6652 0.6682 0.2225", "Be": "0.3390 0.0063 0.9552; 0.3372 0.0014 0.4820; 0.3349 0.1654 0.7133; 0.4962 0.4122 0.7266; 0.3378 0.6659 0.7206; 0.6646 0.9969 0.9663", "N": "0.0019 0.9983 0.2147; 0.1682 0.2495 0.2202; 0.9997 0.1651 0.4725; 0.1695 0.4136 0.4760; 0.0019 0.9957 0.7257; 0.1802 0.2443 0.7198; 0.0017 0.1670 0.9675; 0.1703 0.4181 0.9618; 0.0026 0.4996 0.2190; 0.1664 0.7520 0.2110; 0.0042 0.6682 0.4716; 0.1795 0.9230 0.4774; 0.9996 0.4979 0.7203; 0.1837 0.7430 0.7294; 0.9973 0.6691 0.9690; 0.1745 0.9171 0.9643; 0.3316 0.9991 0.1950; 0.5009 0.2475 0.2103; 0.3351 0.1522 0.4638; 0.4963 0.4134 0.4591; 0.3336 0.0184 0.7417; 0.4870 0.2588 0.7317; 0.3371 0.1595 0.9796; 0.4967 0.4164 0.9797; 0.3311 0.5008 0.2265; 0.5020 0.7540 0.2199; 0.3340 0.6677 0.4515; 0.4817 0.9239 0.4719; 0.3464 0.5083 0.7110; 0.4867 0.7464 0.7216; 0.3388 0.6695 0.9892; 0.5083 0.9269 0.9647; 0.6652 0.9992 0.2413; 0.8331 0.2481 0.2172; 0.6643 0.1707 0.4742; 0.8325 0.4174 0.4596; 0.6638 0.0003 0.6979; 0.8329 0.2492 0.7231; 0.6652 0.1502 0.9656; 0.8300 0.4144 0.9802; 0.6655 0.4983 0.2216; 0.8327 0.7502 0.2195; 0.6614 0.6669 0.4618; 0.8349 0.9154 0.4696; 0.6541 0.4925 0.7189; 0.8294 0.7465 0.7211; 0.6630 0.6656 0.9798; 0.8203 0.9222 0.9700"}}, "run_times": ["one route's r²SCAN+rVV10 relaxations and elastic bands in our DFT code, with starts and steps from PET-MAD (96 atoms): 985 s on 8 vCPUs (Intel Xeon 6975P-C).", "a search for paths with PET-MAD, and its r²SCAN+rVV10 saddles in our DFT code, 2 runs (96 atoms): 2,822 to 7,574 s each on 16 vCPUs (AMD EPYC 9755).", "r²SCAN+rVV10 single points in our DFT code, with a search for lower electronic states and Bader charges (96 atoms): 907 s on 8 vCPUs (AMD EPYC 9755).", "the phases, bands and saddle relaxed again in r²SCAN, in our DFT code, with steps from PET-MAD (96 atoms): 666 s on 8 vCPUs (AMD EPYC 9755).", "r²SCAN single points in our DFT code, with a search for lower electronic states (96 atoms): 602 s on 8 vCPUs (AMD EPYC 9755).", "the phases, bands and saddle relaxed again in PBEsol, in our DFT code, with steps from PET-MAD (96 atoms): 416 s on 8 vCPUs (AMD EPYC 9755).", "PBEsol single points in our DFT code, with a search for lower electronic states (96 atoms): 89 s on 8 vCPUs (AMD EPYC 9755).", "the phases, bands and saddle relaxed again in LDA, in our DFT code, with steps from PET-MAD (96 atoms): 626 s on 8 vCPUs (AMD EPYC 9755).", "LDA single points in our DFT code, with a search for lower electronic states (96 atoms): 95 s on 8 vCPUs (AMD EPYC 9755).", "HSE06 single points in our DFT code, with a search for lower electronic states (96 atoms): 42 s on one H100.", "r²SCAN+rVV10 single points in our DFT code, with a search for lower electronic states and Berry phases (96 atoms): 682 s on 8 vCPUs (AMD EPYC 9755).", "r²SCAN single points in our DFT code, with a search for lower electronic states and Berry phases (96 atoms): 707 s on 8 vCPUs (AMD EPYC 9755).", "PBEsol single points in our DFT code, with a search for lower electronic states and Berry phases (96 atoms): 160 s on 8 vCPUs (AMD EPYC 9755).", "LDA single points in our DFT code, with a search for lower electronic states and Berry phases (96 atoms): 145 s on 8 vCPUs (AMD EPYC 9755)."]}